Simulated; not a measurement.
{"formula": "Th2S3", "space_group": "Pnma", "property": "magnetic ground state among collinear orders", "method": {"name": "r²SCAN", "program": "dft", "known_error": "On metals with no moment on V to Ni or in an f shell in our tests, it told rightly whether a magnet has a net moment or is an antiferromagnet in 4 of 7, gave moments to 7 of 18 that have no magnetic order, and made weak magnets' moments several times too large. Its competing phases and elements may have used one too. Put on one zero, their energies agreed within 0.13 meV per atom in nine of ten, but about one magnetic run in fifty ended in another state."}, "notes": ["The moments are spins alone, and a site's is that within a sphere whose radius is about 0.4 of its atom's shortest bond.", "A label such as Th1 counts that element's sites, in the structure's order.", "The values with spin–orbit coupling rest on a further run, with no atom moved and the spins started along c. All the others leave it out."], "caution": "Some of these results are doubtful; see the notes after them.", "values": {"magnetic_order": "ferromagnetic", "kind_of_order_is_decided_in_this_method": false, "net_moment_μB_per_formula_unit": 0.3, "magnetisation_T": 0.03, "site_moments_μB": {"Th1": 0.06, "Th2": 0.04}, "spin_polarisation_at_fermi_level_percent": -22, "with_spin_orbit": {"net_spin_moment_μB_per_formula_unit": 0.3}, "without_it_on_the_same_k_points": {"net_spin_moment_μB_per_formula_unit": 0.31}, "list_of_orders": [{"order": "parallel spins", "energy_meV_per_magnetic_atom": 0}, {"order": "no moments", "energy_meV_per_magnetic_atom": 2.6}]}, "structure": {"cell": {"a": 10.877, "b": 3.932, "c": 10.982}, "sites": [["Th", "4c", 0.0186, 0.25, 0.1836], ["Th", "4c", 0.1955, 0.25, 0.5142], ["S", "4c", 0.1243, 0.25, 0.9444], ["S", "4c", 0.2812, 0.25, 0.2021], ["S", "4c", 0.447, 0.25, 0.8763]], "relaxed_in": "r²SCAN", "starting_structure": "a calculated one from the Materials Project"}, "ground_state": {"method": "r²SCAN", "program": "dft", "energy_above_hull_meV_per_atom": 0}, "notes_on_the_results": {"notes": ["By their coarse meshes of k-points, the list's energies can be several meV off.", "The polarisation is averaged over about 0.1 eV, and is negative since it favours the minority spin.", "Learned potentials relaxed some other structures of this formula and put them higher, and DFT didn't calculate them, so one may still be lower.", "The magnetic order is undecided, since the lowest states are too close to rank with confidence. One of them has no moments, and the values are for another. The pairs that S bridges at over 140° are Th–S–Th at 5.63 to 5.70 Å (154 to 165°). DFT often gives a metal weak moments that the real one lacks, so this one's may not be real.", "This is the lowest state found from eight collinear starts. The list's distances and energies, per Th, are from rougher runs with fewer k-points, on the structure relaxed from parallel spins. With the full k-points, and relaxed only where that promised a gain, the best other state lies 2.4 meV per Th higher."]}}